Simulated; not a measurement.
{"step": "Mo(N(CH3)2)2* → Mo(CH3NCH2)(N(CH3)2)* + H*", "face": "tetragonal MoSi₂(112)", "about": "Part of a network of reactions for the thermal atomic layer deposition of MoSi2 on itself. The slab was cut from the crystal at rev-vdW-DF2's lattice (a = 3.215, c = 7.867 Å), and is 8.3 Å thick, with its lowest 57% of atoms held and Si outermost. In rev-vdW-DF2 it had the lowest surface energy of 19 endings of 9 low-index faces that aren't polar, each in its smallest cell, at chemical potentials midway between those of the film's equilibria with its two neighbouring solids. In rev-vdW-DF2's tests of this slab with Cl, CO and an adatom, a finer k-mesh than the energies' moved an energy of adsorption by up to 0.02 eV (1.8%), a wider cell (where the site was the same) by 0.03 eV (2.3%), and more held layers by 0.09 eV (7.4%), where the percentages are of those energies' mean size. Its outer atoms shift off their symmetric places, in patterns that lie within 0.02 eV a cell of one another. The film is taken to be this form of the crystal, though it may grow in another, or be amorphous.", "method": "Plane-wave PAW DFT in our DFT code. rev-vdW-DF2 made the structures and vibrations, from starts that learned potentials proposed, and r²SCAN+rVV10, optB88-vdW and RPBE are single points on those structures. optB88-vdW is close kin to rev-vdW-DF2, so their agreement shows little, and RPBE has no dispersion, so it binds large fragments too weakly. A star marks what is adsorbed. Each fragment is alone in its cell on a clean face, where a film that grows is crowded and rough. Energies are electronic, with no zero-point energy unless they say so. The slab is Mo24Si60, with its lowest 48 atoms held, in a cell of 1.24 nm² by 25 Å, with a dipole correction. Its k-mesh is 2×2 shifted for structures and 3×3 for energies, which are extrapolated from a Gaussian smearing of 0.2 eV. Each energy had a search for lower electronic states. rev-vdW-DF2's also tested for a magnet, and the other methods have spin only where it found one. Wavenumbers are with the slab held still, so by the reduced mass the stretch of a bond to one of its atoms is too low, by up to about half where that atom is much the lighter. Reactants and products are each at their lowest found, and apart, from runs that aren't among those timed here. Atoms count as bonded within 1.22 times the sum of their covalent radii plus 0.1 Å, and hollows of different stacking aren't told apart.", "search": "The learned potential PET-MAD began 18 scans and 40 guesses with the bonds half made, and refined the lowest, which it also tried at 24 other places. Another learned potential climbed from 32 copies of the lowest tops. DFT tried 1 of the lowest paths, and a lower one may exist. Moves between sites and conformers are taken to be faster than the step. One calculator jumped between all these structures, which is the likely cause of any warning on its trajectory's energy.", "known_errors": ["Against 15 barriers of small molecules on Ru, Rh, Ir and NiAl, derived from measurements (three are those of functionals that match molecular beams, one of them RPBE), the mean absolute error was 0.41 eV (46% of the mean size) in rev-vdW-DF2, 0.50 (55%) in r²SCAN+rVV10, 0.35 (39%) in optB88-vdW and 0.16 (18%) in RPBE. On average rev-vdW-DF2 put the 7 from the gas 0.56 eV (77%) too low, the 5 splittings on the surface 0.29 eV (31%) too low and the 3 recombinations 0.28 eV (22%) too high. In rev-vdW-DF2, 29 differences between them of over 0.2 eV (0.87 on average) were 58% off, and 86% had the right sign. So rev-vdW-DF2 missed our pass mark (0.2 eV and 25%, with differences under 50% off and 85% right in sign). RPBE met it. Trends between faces are barely tested. No measured case had a halogen, a precursor or a large ligand, or was on Mo or a silicide.", "In all 26 whole reactions that were checked against tabulated enthalpies (of metal halides, carbonyls and RuO₄), all four methods put the way from the gaseous precursor to the film too far uphill, by a mean 1.6 to 1.9 eV a molecule (47% to 57% of the mean size). Their spread doesn't show this error, and how it's shared among the steps is unknown.", "A random 162 steps were searched again on PET-MAD alone, about three times as hard and from another seed. In rev-vdW-DF2 its top was over 0.1 eV lower (about 14% of a typical barrier) in 24, and that much higher in 11. Only 10 of the lower ones were converged saddles that lead to the products, and those were at most 0.5 eV lower.", "As a test of the program alone, VASP made r²SCAN+rVV10 single points on the same structures for 1099 steps of smaller fragments without spin. Its barriers differed from our DFT code's by a mean 0.004 eV (0.6% of their mean size), and by at most 0.03."], "outcome": "The top is a saddle that was converged on DFT's forces, with a negative curvature along its mode. DFT relaxations from its two sides gave the structures before and after it. Those could stop at 0.05 eV/Å, so either may be a shelf and no true minimum.", "top_above_the_reactants_eV": {"rev-vdW-DF2": 0.64, "r²SCAN+rVV10": 0.71, "optB88-vdW": 0.72, "RPBE": 0.79, "range": "0.15 eV, 21% of their mean size (0.08 eV without RPBE)"}, "reaction_energy_eV": {"rev-vdW-DF2": 0.1, "r²SCAN+rVV10": 0.1, "optB88-vdW": 0.11, "RPBE": 0.17, "range": "0.07 eV, 58% of their mean size (0.01 eV without RPBE)", "signs": "agree"}, "rates": {"about": "By transition-state theory, at kT/h over the highest in free energy of the top and the two sides, with no tunnelling, diffusion or count of equivalent paths. Where two fragments meet, a constant is per site, and is to be multiplied by both coverages. The adsorbate's atoms vibrate harmonically on a rigid slab, with imaginary modes and those under 50 cm⁻¹ raised to that, which understates the entropy of what is loosely bound.", "°C": [200, 300, 400], "forward": {"rev-vdW-DF2_zero_point_change_to_the_top_eV": -0.14, "rev-vdW-DF2_prefactor_over_the_top_at_300_°C_per_s": "2.6e+12", "log10_rate_constant_per_s": {"rev-vdW-DF2": [7.1, 8.1, 8.8], "r²SCAN+rVV10": [6.4, 7.5, 8.2], "optB88-vdW": [6.2, 7.4, 8.2], "RPBE": [5.5, 6.7, 7.6], "range": [1.6, 1.4, 1.2], "range_without_RPBE": [0.9, 0.7, 0.6]}}, "backward": {"rev-vdW-DF2_zero_point_change_to_the_top_eV": -0.02, "rev-vdW-DF2_prefactor_over_the_top_at_300_°C_per_s": "5.2e+12", "log10_rate_constant_per_s": {"rev-vdW-DF2": [7.1, 8.1, 8.8], "r²SCAN+rVV10": [6.5, 7.6, 8.4], "optB88-vdW": [6.4, 7.5, 8.3], "RPBE": [6.3, 7.4, 8.2], "range": [0.8, 0.7, 0.6], "range_without_RPBE": [0.7, 0.6, 0.5]}}}, "in_rev-vdW-DF2": {"apart": {"Mo(N(CH3)2)2*": "Mo to 2 Mo and 5 Si; N to 1 Si (×2)", "Mo(CH3NCH2)(N(CH3)2)*": "Mo to 2 Mo and 5 Si; N to 1 Si (×2)", "H*": "H to 1 Si"}, "along_the_path": {"before": {"eV_against_the_top_on_the_structures_mesh": -0.64, "parting_C2–H3_Å": 1.1, "bonded": "Mo to 2 Mo and 5 Si; N to 1 Si (×2)"}, "top": {"eV_against_the_top_on_the_structures_mesh": 0.0, "parting_C2–H3_Å": 1.64, "bonded": "Mo to 2 Mo and 5 Si; N to 1 Si (×2)"}, "after": {"eV_against_the_top_on_the_structures_mesh": -0.33, "parting_C2–H3_Å": 2.46, "bonded": "Mo to 2 Mo and 5 Si; H to 1 Si; N to 1 Si (×2)"}}, "at_the_top": {"bonds_to_the_slab_Å": {"Mo1–Si(s)": [2.47, 2.5, 2.51, 2.52, 2.56], "Mo1–Mo(s)": [3.19, 3.25], "N6–Si(s)": [1.86], "N15–Si(s)": [1.84]}, "own_bonds_Å": {"Mo1–C2": 2.28, "Mo1–H3": 1.79, "Mo1–N6": 2.25, "C2–N6": 1.42, "N6–C7": 1.47, "Mo1–N15": 2.39, "C11–N15": 1.47, "N15–C16": 1.47}, "bader_charge_e": -1.0, "bader_charges_e": {"Mo1": 0.49, "C2": 0.25, "N6": -1.36, "C7": 0.32, "C11": 0.32, "N15": -1.34, "C16": 0.31}, "work_function_eV": {"clean": 4.58, "with_it": 3.59}, "d_band_centre_of_the_bonded_atoms_when_clean_eV": -0.28, "largest_move_of_a_slab_atom_Å": 0.23, "wavenumbers_cm-1": "838i 88 94 111 134 157 181 206 213 225 246 262 268 276 292 302 380 397 460 484 511 527 842 912 928 1022 1058 1075 1093 1096 1122 1133 1201 1211 1219 1382 1386 1407 1412 1423 1427 1433 1438 1444 1451 1700 2878 2889 2920 2944 2948 2980 2988 3013 3014 3020 3058", "structure_Å": "Mo1 0.00 0.00 0.75; C2 1.38 -0.74 2.41; H3 1.01 0.80 1.99; H4 2.43 -0.70 2.12; H5 1.20 -0.57 3.47; N6 0.63 -1.83 1.89; C7 -0.19 -2.62 2.81; H8 0.43 -3.39 3.29; H9 -0.64 -1.97 3.58; H10 -1.00 -3.12 2.24; C11 -2.74 -0.24 2.71; H12 -2.25 -0.43 3.69; H13 -2.85 -1.19 2.17; H14 -3.75 0.16 2.91; N15 -1.94 0.72 1.93; C16 -1.83 1.99 2.67; H17 -1.26 1.83 3.60; H18 -2.83 2.38 2.93; H19 -1.30 2.73 2.06; Si(s) 0.02 0.09 -1.75; Mo(s) -0.78 2.52 -1.15; Mo(s) 2.46 -0.70 -1.17; Si(s) 1.56 1.61 -0.29; Si(s) -1.62 -1.52 -0.52; Si(s) -2.28 0.85 0.13; Si(s) 0.90 -2.27 0.10"}}, "run_times": ["a search for a fragment's poses with the learned potential PET-MAD (103 atoms): 1,086 s on 16 vCPUs (AMD EPYC).", "a search for a step's saddles with the learned potential PET-MAD (103 atoms): 1,421 s on 16 vCPUs (AMD EPYC).", "rev-vdW-DF2 search for a saddle and its ends in our DFT code, with the learned potential PET-MAD choosing the steps (103 atoms): 708 s on 16 vCPUs (AMD EPYC).", "rev-vdW-DF2 relaxation of a slab in our DFT code (84 atoms): 23 s on 16 vCPUs (AMD EPYC).", "rev-vdW-DF2 single point on a slab in our DFT code, with a search for lower electronic states, 3 runs (84 to 103 atoms): 16 to 288 s each on 16 vCPUs (AMD EPYC).", "r²SCAN+rVV10 single point on a slab in our DFT code, with a search for lower electronic states, 2 runs (84 to 103 atoms): 92 to 178 s each on 16 vCPUs (AMD EPYC).", "optB88-vdW single point on a slab in our DFT code, with a search for lower electronic states, 2 runs (84 to 103 atoms): 29 to 59 s each on 16 vCPUs (AMD EPYC).", "RPBE single point on a slab in our DFT code, with a search for lower electronic states, 2 runs (84 to 103 atoms): 41 to 43 s each on 16 vCPUs (AMD EPYC).", "searches for saddles and their ends with a learned potential, and not DFT (103 atoms): 28 s on one shared H100.", "rev-vdW-DF2 force constants of an adsorbate by finite differences in our DFT code, 4 runs (103 atoms): 455 to 658 s each on 16 vCPUs (AMD EPYC)."]}